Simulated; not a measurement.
{"formula": "LaBi3S6", "space_group": "P2_1/m", "property": "Seebeck coefficient against doping and temperature", "of": {"carriers": "electrons"}, "method": {"name": "Boltzmann equation at a constant relaxation time, on r²SCAN's bands with spin–orbit coupling and without rVV10", "program": "The DFT code and BoltzTraP2 26.3.1", "known_error": "In our only tests with gaps over 1 eV in r²SCAN, on three oxides and TiCoSb, whose gaps reach 2.2 eV, it fell short of all 14 measured coefficients, typically by a third. Our checks add no k-points between the lines that a note describes, so a value can occasionally be off by several times what they show, above all where many bands cross near an edge, as in a supercell."}, "notes": ["Each mass is that of one parabolic band with as many electrons and the same conductivity or Seebeck coefficient. Those are of the electrons alone, and count the undoped crystal's own among them.", "The values without an axis are for grains of all orientations side by side. In so low a symmetry the axes are the conductivity's principal ones, which are found anew at each doping and temperature.", "While one sign of carrier conducts, the coefficient depends on how the relaxation time changes with energy, and not on its length. The second set of values has scattering in proportion to the density of states, which in doped crystals missed measurements by more, nearly always falling short, and sometimes had the wrong sign.", "The highest power factor is sought among the dopings of 10¹⁷ to 10²¹ per cm³ that give the coefficient the carriers' own sign, and leave the Fermi level within 0.5 eV of the gap.", "Doping only moves the Fermi level in the static crystal's bands, which is crude at 10²¹ per cm³. Phonon drag and polarons are left out, and whether the crystal can be so doped or so heated isn't calculated.", "The remaining notes are on the crystal's structure and ground state.", "Without spin–orbit coupling, the gap in r²SCAN+rVV10 of a compound of Pb, Bi or Po can be far wider than the real one, as it is in PbTe and Bi₂Te₃.", "With spin–orbit coupling a gap in r²SCAN+rVV10 is usually too narrow, so it needn't be nearer the real one than the gap without."], "caution": "Some of these results are doubtful; see the notes after them.", "structure": {"cell": {"a": 11.668, "b": 4.03, "c": 11.524, "beta": 106.64}, "sites": [["La", "2e", 0.1902, 0.25, 0.0418], ["Bi", "2e", 0.3346, 0.25, 0.4365], ["Bi", "2e", 0.5932, 0.25, 0.1546], ["Bi", "2e", 0.9818, 0.25, 0.6888], ["S", "2e", 0.1168, 0.25, 0.4721], ["S", "2e", 0.2521, 0.25, 0.8032], ["S", "2e", 0.5823, 0.25, 0.4063], ["S", "2e", 0.6097, 0.25, 0.9276], ["S", "2e", 0.7804, 0.25, 0.7535], ["S", "2e", 0.9628, 0.25, 0.1131]], "relaxed_in": "r²SCAN+rVV10", "starting_structure": "a calculated one from the Open Quantum Materials Database"}, "values": {"net_doping_per_cm3": [1e+18, 1e+19, 1e+20, 1e+21], "seebeck_coefficient_microvolt_per_K": {"300 K": [-502, -310, -143, -8], "600 K": [-594, -396, -204, -31], "900 K": [-480, -432, -237, -55]}, "seebeck_coefficient_with_scattering_by_density_of_states_microvolt_per_K": {"300 K": [-413, -221, -80, -27], "600 K": [-534, -338, -162, -36], "900 K": [-528, -398, -210, -45]}, "seebeck_coefficient_by_axis_microvolt_per_K": {"best conducting": {"300 K": [-498, -305, -132, -22], "600 K": [-574, -376, -180, -47], "900 K": [-532, -406, -264, -70]}, "second": {"300 K": [-516, -324, -162, 19], "600 K": [-620, -422, -230, 7], "900 K": [-566, -459, -207, -13]}, "third": {"300 K": [-479, -286, -129, 15], "600 K": [-589, -393, -207, -39], "900 K": [14, -426, -247, -81]}}, "conductivity_over_relaxation_time_1e18_per_ohm_m_s": {"300 K": [0.033, 0.32, 2.7, 14], "600 K": [0.024, 0.24, 2.3, 13], "900 K": [0.026, 0.2, 1.9, 13]}, "conductivity_over_relaxation_time_by_axis_1e18_per_ohm_m_s": {"best conducting": {"300 K": [0.056, 0.55, 4.6, 26], "600 K": [0.038, 0.38, 3.4, 25], "900 K": [0.036, 0.28, 2.8, 24]}, "second": {"300 K": [0.034, 0.33, 3.0, 11], "600 K": [0.03, 0.3, 2.9, 11], "900 K": [0.034, 0.28, 2.6, 11]}, "third": {"300 K": [0.0082, 0.078, 0.57, 3.1], "600 K": [0.0055, 0.054, 0.49, 3.1], "900 K": [0.0096, 0.046, 0.43, 3.2]}}, "undoped_seebeck_coefficient_microvolt_per_K": {"600 K": -172, "900 K": -108}, "undoped_seebeck_coefficient_with_scattering_by_density_of_states_microvolt_per_K": {"600 K": -525, "900 K": -377}, "undoped_seebeck_coefficient_by_axis_microvolt_per_K": {"best conducting": {"600 K": -308, "900 K": -204}, "second": {"600 K": -314, "900 K": -167}, "third": {"600 K": 189, "900 K": 128}}, "undoped_conductivity_over_relaxation_time_1e18_per_ohm_m_s": {"600 K": 0.00037, "900 K": 0.016}, "undoped_conductivity_over_relaxation_time_by_axis_1e18_per_ohm_m_s": {"best conducting": {"600 K": 0.00041, "900 K": 0.02}, "second": {"600 K": 0.0004, "900 K": 0.015}, "third": {"600 K": 0.00031, "900 K": 0.012}}, "undoped_carriers_of_each_sign_per_cm3": {"600 K": 9200000000000000.0, "900 K": 4.7e+17}, "fermi_level_above_the_conduction_band_bottom_eV": {"300 K": [-0.08, -0.02, 0.06, 0.27], "600 K": [-0.23, -0.11, 0.02, 0.27], "900 K": [-0.39, -0.22, -0.04, 0.27]}, "conductivity_mass_in_electron_masses": {"300 K": [0.86, 0.88, 1.0, 2.1], "600 K": [1.2, 1.2, 1.3, 2.2], "900 K": [1.4, 1.4, 1.5, 2.3]}, "seebeck_mass_in_electron_masses": {"300 K": [1.1, 1.1, 1.2, null], "600 K": [1.1, 1.1, 1.1, 0.51], "900 K": [0.98, 0.97, 0.95, 0.62]}, "highest_power_factor_over_relaxation_time_1e10_W_per_m_K2_s": {"300 K": 5.6, "600 K": 9.5, "900 K": 12}, "doping_at_that_power_factor_per_cm3": {"300 K": 9e+19, "600 K": 1e+20, "900 K": 2e+20}, "seebeck_coefficient_at_that_power_factor_microvolt_per_K": {"300 K": -148, "600 K": -179, "900 K": -186}, "gap_of_these_bands_eV": 1.0}, "ground_state": {"method": "r²SCAN+rVV10", "program": "dft", "energy_above_hull_meV_per_atom": 3, "magnetic_order": "none"}, "notes_on_the_results": {"notes": ["The undoped crystal's own electrons and holes change the coefficient by 10 μV/K or more up to 10¹⁸ per cm³ at 900 K, and the second set's often at heavier doping and lower temperature too. Those values hang on the gap, and on giving electrons and holes the same relaxation time. r²SCAN usually makes a gap too narrow. HSE06 gives these bands a gap of 1.32 eV.", "The bands have a gap of 1.00 eV, against a gap of 1.67 eV without spin–orbit coupling. r²SCAN puts empty f bands too low and filled ones too high, so these results would be unreliable if the narrow f bands of La lay near a band edge, which this calculation doesn't tell.", "Within 0.3 eV of their bottom, the conduction bands have minima at the zone-boundary point k = (0.5, 0, 0) (one valley). Here k is in the reciprocal axes of the conventional cell. Valleys with a barrier of under 15 meV between them count as one. Where two bands cross, the interpolation can make the crossing look like a valley.", "The sums count the calculated bands' states within 1.2 eV of the band edges, with BoltzTraP2's limit on the Fermi function's argument (fd._FD_XMAX) set to 60. For the second set, our script finds the mean squared velocity at each energy in bins of 0.005 meV, on up to eight randomly shifted k-meshes.", "BoltzTraP2 interpolated the bands from 381 k-points that symmetry leaves distinct, and misses further points near the edges by about 2 meV. The crystal's lattice planes lie up to 11.2 Å apart, so each k-point near a band edge was put on a line of 12 across the zone, at right angles to those planes. As a check, the sums were repeated with lines of half as many, and with a Fourier series that is smoother from one line to the next, each time with other random shifts. That changes the given tables of Seebeck coefficients and conductivities by 4% or less, with a coefficient's size taken as at least 86 μV/K and at most 500. A Seebeck mass is also null where the coefficient is under 10 μV/K in size.", "The undoped values hang on the gap, and the coefficient above all on the assumption that electrons and holes have the same relaxation time. At 600 K they hold only for a perfect crystal, since a real one's defects can outnumber so few carriers. At 300 K so few carriers cross the gap that they aren't given."]}, "run_times": {"this_property": ["r²SCAN single point, 2 runs (20 atoms): 9 s (18 k-points) and 37 s (84 k-points) on 4 vCPUs (Intel Xeon).", "r²SCAN single point with band energies, 2 runs (20 atoms, 18 k-points): 32 s (bands at 34 k-points) and 69 s (bands at 68 k-points) on 4 vCPUs (Intel Xeon).", "r²SCAN+SOC single point with band energies, 2 runs (20 atoms, 18 k-points): 4 s (bands at 28 k-points) and 5 s (bands at 93 k-points) on one H100 GPU.", "r²SCAN+SOC single point with band energies, 3 runs (20 atoms, 18 k-points): from 74 s (bands at 44 k-points) to 4.0 min (bands at 125 k-points) on 16 vCPUs (Intel Xeon), summing to 8.6 min.", "BoltzTraP2, band interpolation and Boltzmann transport, 3 runs (20 atoms, 15 bands): from 8 s to 8 s (both of those: 381 irreducible k-points) on 4 vCPUs (Intel Xeon), summing to 24 s.", "BoltzTraP2, band interpolation and search for valleys (20 atoms, 15 bands, 137 irreducible k-points): 2 s on 4 vCPUs (AMD EPYC).", "Together these used 2.5 vCPU-hours and 9 s of an H100."]}}